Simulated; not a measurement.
{"formula": "Ba2Ga4SnGe3", "space_group": "P-4m2", "property": "electric field gradients and quadrupole couplings", "method": {"name": "r²SCAN", "program": "dft", "known_error": "In our tests on 74 crystals, 83 quadrupole couplings of various elements lay typically 10% from the measured ones, and within 25% four times in five, though small ones can be far off."}, "notes": ["The gradients are for atoms at rest. Vzz is the tensor's principal value of largest size. A coupling is the size of eQVzz/h, for the isotope's tabulated quadrupole moment Q (Stone, IAEA, INDC(NDS)-0833, 2021). A site's number counts its element's sites in the structure's order.", "Spin–orbit coupling is left out, which can move the gradients at and beside Sn. In our tests it moved some heavy elements' by next to nothing, and Bi's in Bi₂Se₃ by over half.", "The remaining notes are on the crystal's structure and ground state.", "r²SCAN puts grey tin, the reference for Sn, about 0.1 eV per atom too far below white tin, the metal (against the real difference in Mehl et al., arXiv:2010.07168). So a metal's formation energy can be about 0.1 eV too high for each Sn atom, as our fit to measured intermetallics also finds, with a wide scatter. That changes its energy above the hull only where elemental Sn is a competing phase."], "caution": "Some of these results are doubtful; see the notes after them.", "structure": {"cell": {"a": 4.895, "c": 10.057}, "sites": [["Ba", "2g", 0, 0.5, 0.2434], ["Ga", "1a", 0, 0, 0], ["Ga", "1b", 0.5, 0.5, 0], ["Ga", "2g", 0, 0.5, 0.6277], ["Sn", "1c", 0.5, 0.5, 0.5], ["Ge", "1d", 0, 0, 0.5], ["Ge", "2g", 0, 0.5, 0.8838]], "relaxed_in": "r²SCAN", "starting_structure": "a calculated one from the Alexandria database"}, "values": {"sites": {"Ba": {"Vzz_1e21_V_per_m2": 0.11, "asymmetry": 0.96, "isotope": "137Ba", "quadrupole_coupling_size_MHz": 0.629, "highest_NQR_line_MHz": 0.36}, "Ga1": {"Vzz_1e21_V_per_m2": -3.93, "asymmetry": 0.0, "Vzz_axis": "along c", "isotope": "69Ga", "quadrupole_coupling_size_MHz": 16.2, "highest_NQR_line_MHz": 8.12}, "Ga2": {"Vzz_1e21_V_per_m2": -3.97, "asymmetry": 0.0, "Vzz_axis": "along c", "isotope": "69Ga", "quadrupole_coupling_size_MHz": 16.4, "highest_NQR_line_MHz": 8.22}, "Ga3": {"Vzz_1e21_V_per_m2": 2.14, "asymmetry": 0.78, "Vzz_axis": "at right angles to c", "isotope": "69Ga", "quadrupole_coupling_size_MHz": 8.83, "highest_NQR_line_MHz": 4.84}, "Sn": {"Vzz_1e21_V_per_m2": -17.3, "asymmetry": 0.0}, "Ge1": {"Vzz_1e21_V_per_m2": -11.2, "asymmetry": 0.0, "isotope": "73Ge", "quadrupole_coupling_size_MHz": 53.1, "highest_NQR_line_MHz": 8.85}, "Ge2": {"Vzz_1e21_V_per_m2": -1.74, "asymmetry": 0.03, "isotope": "73Ge", "quadrupole_coupling_size_MHz": 8.25, "highest_NQR_line_MHz": 1.37}}}, "ground_state": {"method": "r²SCAN", "program": "dft", "energy_above_hull_meV_per_atom": 92, "magnetic_order": "none"}, "notes_on_the_results": {"notes": ["By Löwdin's projections, Ga1's p orbital along the axis of Vzz holds 0.71 electrons, and the two across it 0.58 each on average; Ga2's p orbital along the axis of Vzz holds 0.71 electrons, and the two across it 0.59 each on average; Ga3's p orbital along the axis of Vzz holds 0.67 electrons, and the two across it 0.71 each on average. These counts move charge from anions to cations, so they compare only between sites with like neighbours, and to about 0.03 electron. In our tests an imbalance of under 0.2 electron followed the gradient poorly.", "At Ba, Sn, Ge1 and Ge2, a coarser mesh of k-points may change the gradient by up to a quarter, or by 0.04 × 10²¹ V/m² where it is small.", "Where the asymmetry is near 1, Vzz's sign and axis say little."]}, "run_times": {"this_property": ["r²SCAN single point with electric field gradients, 2 runs (10 atoms): 22 s (810 k-points) and 30 s (1,620 k-points) on 16 vCPUs (AMD EPYC).", "r²SCAN single point (10 atoms, 384 k-points): 45 s on 4 vCPUs (AMD EPYC).", "Together these used 17 vCPU-minutes."]}}